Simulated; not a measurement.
{"formula": "Fr2NaFeF6", "space_group": "Fm-3m", "property": "magnetic ground state among collinear orders", "method": {"name": "r²SCAN+U (U = 2.5 eV on Fe)", "program": "dft", "known_error": "On oxides and halides with a U in our tests, it told rightly whether a magnet has a net moment or is an antiferromagnet in 158 of 184, missed measured ordered moments by 0.3 μB on average, and gave an order to 10 of 11 that really have none."}, "notes": ["The moments are spins alone, and a site's is that within a sphere whose radius is about 0.4 of its atom's shortest bond.", "The values with spin–orbit coupling rest on a further run, with no atom moved and the spins started along c. All the others leave it out.", "Nearly all the compounds of Fr from which the hull is built are copies of like elements' compounds, so a missing competing phase is likelier than usual.", "In our tests on five chlorides and bromides, the gap in r²SCAN with a U was up to 1.5 eV too narrow. We have tested no fluoride, whose gap may be several eV too narrow."], "caution": "Some of these results are doubtful; see the notes after them.", "structure": {"cell": {"a": 8.871}, "sites": [["Fr", "8c", 0.25, 0.25, 0.25], ["Na", "4a", 0, 0, 0], ["Fe", "4b", 0.5, 0.5, 0.5], ["F", "24e", 0.2783, 0, 0]], "relaxed_in": "r²SCAN+U (U = 2.5 eV on Fe)", "starting_structure": "a guess, made by putting other elements into another crystal's structure, with its cell estimated from like compounds, by learned potentials and a fit to DFT's volumes"}, "values": {"magnetic_order": "antiferromagnetic", "kind_of_order_is_decided_in_this_method": false, "net_moment_μB_per_formula_unit": 0.0, "site_moments_μB": {"Fe": [4.11, -4.11], "F": [0.09, -0.09]}, "with_spin_orbit": {"sizes_of_spin_moments_μB": {"Fe": 4.1}}, "without_it_on_the_same_k_points": {"sizes_of_spin_moments_μB": {"Fe": 4.11}}, "list_of_orders": [{"order": "the ground state's order (spins opposed in 2/3 of the Fe–Fe pairs at 6.27 Å)", "energy_meV_per_magnetic_atom": -0.6}, {"order": "spins opposed in half of the Fe–Fe pairs at 6.27 Å", "energy_meV_per_magnetic_atom": -0.4}, {"order": "parallel spins", "energy_meV_per_magnetic_atom": 0}, {"order": "no moments", "energy_meV_per_magnetic_atom": 3609}]}, "ground_state": {"method": "r²SCAN+U", "program": "dft", "energy_above_hull_meV_per_atom": 14}, "notes_on_the_results": {"notes": ["By their coarse meshes of k-points, the list's energies can be several meV off.", "The lowest orders that were compared lie within 1 meV per magnetic atom of each other, so in this method the crystal would order only below about 10 K, if at all, unless other pairs of spins couple more strongly.", "The crystal lies 14 meV per atom above another structure of this formula, one built by analogy with a form of Cs₂NaFeF₆, in space group R-3m.", "The magnetic order is undecided, since the lowest states are too close to rank with confidence. One of them has a net moment of 5.0 μB per formula unit, and the values are for another. Spins are opposed in 2/3 of the Fe–Fe pairs at 6.27 Å and in none at 8.87 Å. The spins form alternating (100) layers, 4.4 Å apart. With its spins parallel, the net moment is 5.00 μB per formula unit, which counts the spin outside the spheres too.", "This is the lowest state found from four collinear starts. The list's distances and energies, per Fe, are from rougher runs with fewer k-points, on the structure relaxed from parallel spins. With the full k-points, and relaxed only where that promised a gain, this state lies 0.4 meV per Fe below parallel spins. Relaxing this order promised next to no gain, so its structure is the one to which the parallel start relaxed. In the rougher runs, an opposed order at −0.4 meV per Fe has a gap in r²SCAN+U that is 0.06 eV wider than parallel spins'. In the list, the state at +3609 is a metal."]}}